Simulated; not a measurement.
{"formula": "ZnTa2O6", "space_group": "Pbcn", "property": "orbital make-up of the electronic states", "method": {"name": "r²SCAN, with Löwdin's projections of the states", "program": "our DFT code", "known_error": "In our tests on 61 crystals, our DFT code and VASP agreed within 0.05 eV on a centre and 1 point on a share nine times in ten, but another choice of orbitals often changes a share by 10 to 60% of itself, and typically moves a centre by 0.1 eV, or by 0.3 for an early metal's d and 0.7 for a metal's p."}, "notes": ["Our DFT code projects the states on free atoms' orbitals, made orthogonal by Löwdin's method, and our own script averages over energy, so counts and shares are approximate.", "A shell's centre is the mean energy of the middle 80% of its filled states, over all its element's atoms, and its marks are the means around their 10% and 90% points. Its count includes its share of the bonds, so a formally empty shell has one too.", "What a shell has below the lowest energy that is counted, as in the 2s bands of N, O and F, is left out, so its count can be short.", "In our tests against measurement (in arXiv:1505.05245 and arXiv:2007.11150), r²SCAN put the d states of Zn and Cd 1.6 to 3.2 eV too high.", "Energies are from the valence-band top, and states are counted down to −12 eV, or −17 for Zn 3d. A shell may have gaps between its marks, so its centre is a mean and needn't be a level. Weight in a distant band can pull a mark far out, and the centre too.", "The shares of the highest filled and the lowest empty state are means over any states that are degenerate with them. Those within 0.3 eV can differ, since a flatter band nearby can outweigh that state.", "The rest of the states lies in shells that aren't named, such as most elements' outer s, or in no orbital, as between the atoms. Most metals' empty p shells aren't projected on, so their neighbours' counts and shares take in part of that weight.", "These states are calculated without spin–orbit coupling, which would split Ta 5d.", "The remaining notes are on the crystal's structure and ground state.", "In a wide-gap oxide of Ti, V, Nb, Ta, Mo or W, the gap in r²SCAN is typically 0 to 15% below the measured edge of absorption, by our tests."], "values": {"filled_shells": {"Zn 3d": {"electrons_per_atom": 9.9, "centre_eV": -4.02, "lower_mark_eV": -5.1, "upper_mark_eV": -1.9}, "Ta 5d": {"electrons_per_atom": 2.3, "centre_eV": -3.93, "lower_mark_eV": -5.5, "upper_mark_eV": -1.5}, "O 2p": {"electrons_per_atom": 5.0, "centre_eV": -2.58, "lower_mark_eV": -5.2, "upper_mark_eV": -0.5}}, "shares_within_0.3_eV_of_the_valence_band_top_percent": {"O 2p": 89, "Zn 3d": 8, "Ta 5d": 1, "the rest": 2}, "shares_within_0.3_eV_of_the_conduction_band_bottom_percent": {"Ta 5d": 86, "O 2p": 9, "the rest": 5}, "shares_of_the_highest_filled_state_percent": {"O 2p": 86, "Zn 3d": 12, "the rest": 2}, "shares_of_the_lowest_empty_state_percent": {"Ta 5d": 86, "O 2p": 8, "the rest": 6}}, "structure": {"cell": {"a": 4.707, "b": 17.119, "c": 5.059}, "sites": [["Zn", "4c", 0, 0.1022, 0.25], ["Ta", "4c", 0, 0.444, 0.25], ["Ta", "4c", 0, 0.7802, 0.25], ["O", "8d", 0.2188, 0.4646, 0.5719], ["O", "8d", 0.2299, 0.1286, 0.5987], ["O", "8d", 0.239, 0.2106, 0.0738]], "relaxed_in": "r²SCAN", "starting_structure": "a measured one from the Crystallography Open Database"}, "ground_state": {"method": "r²SCAN", "program": "our DFT code", "energy_above_hull_meV_per_atom": 0, "magnetic_order": "none"}, "run_times": {"this_property": ["Our DFT code, r²SCAN single point with density of states (36 atoms, 90 k-points, 528-point k-mesh for the density of states): 1.9 min on 16 vCPUs (Intel Xeon)."]}}